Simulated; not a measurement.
{"formula": "Ba2Cu2CmNbO8", "space_group": "P4/mmm", "property": "relaxed structure and formation energy", "method": {"name": "r²SCAN+U (U = 3 eV on Cu)", "program": "dft", "known_error": "On oxides, oxysalts and halides of mono- and divalent Cu in our tests, each left out of the fit of its elements' energies, it missed measured formation enthalpies by 0.02 eV per atom on average."}, "notes": ["DFT took every step of the relaxation. No distortion of lower symmetry was looked for, except any that an order of spins or orbitals brings, so the crystal may be unstable against one.", "The values with spin–orbit coupling rest on a further run, with no atom moved and the spins started along c. All the others leave it out. With Pa to Cm we haven't tested the coupling's effect on the formation energy against measurement, and it can differ much between functionals and between programs.", "The hull is built from a list of measured and predicted phases of these elements, in the same method. Most of those were relaxed by a learned potential and then loosely by DFT, which in a few left the potential's cell as it was.", "The energies of the metals with a U, and of O₂, F₂ and Cl₂, each have a shift that is fitted to measured formation enthalpies.", "The density takes Cm's mass number as 247.", "A label such as O1 counts that element's sites, in the structure's order.", "Our list of phases has no other structure of this formula, so none was compared.", "Nearly all the compounds of Cm from which the hull is built are copies of like elements' compounds, so a missing competing phase is likelier than usual.", "Curium has no stable isotope, so this crystal is radioactive.", "Its gap is called direct or indirect in the zone of the magnetic cell, which is twice as large as the crystal's primitive cell and folds its bands.", "Its band edges weren't searched for again with spin–orbit coupling, so its gap with that may be too wide. Its two gaps alone don't show whether spin–orbit coupling has inverted the bands.", "In our tests on ten oxides and oxychlorides of divalent Cu, the gap in r²SCAN with a U missed measured ones by 0.4 eV on average, and was from 1.0 too narrow to 0.4 too wide.", "With spin–orbit coupling a gap in r²SCAN+U is usually too narrow, unless the bands are inverted, so it needn't be nearer the real one than the gap without.", "r²SCAN+U can choose the wrong magnetic order, or give one to a crystal that really has none."], "caution": "Some of these results are doubtful; see the notes after them.", "values": {"formation_energy_eV_per_atom": -2.634, "energy_above_hull_meV_per_atom": 0, "band_gap_eV": 0.53, "gap_is_direct": false, "least_direct_gap_eV": 0.75, "density_g_per_cm3": 7.69, "volume_Å3_per_atom": 13.41, "magnetic_order": "antiferromagnetic", "kind_of_order_is_decided_in_this_method": true, "net_moment_μB_per_formula_unit": 0.0, "formation_energy_with_spin_orbit_eV_per_atom": -2.628, "band_gap_with_spin_orbit_eV": 0.28, "dimensions_of_bonding": 3, "is_polar": false, "nearest_neighbours_Å": {"Nb–O": 1.96, "Cu–O": 1.99, "Cm–O": 2.48, "Ba–O": 2.83}, "neighbours": {"Ba": "12 O (4 at 2.83, 4 at 2.92 and 4 at 3.07 Å) [BaO₁₂ cuboctahedron]", "Cu": "5 O (4 at 1.99 and 1 at 2.33 Å) [CuO₅ square pyramid]", "Cm": "8 O at 2.48 Å [CmO₈ cube]", "Nb": "6 O (2 at 1.96 and 4 at 1.98 Å) [NbO₆ octahedron]", "O1": "2 Nb at 1.98 Å (180° apart) and 4 Ba at 3.07 Å", "O2": "1 Nb at 1.96 Å, 1 Cu at 2.33 Å (Nb–O–Cu 180°) and 4 Ba at 2.83 Å", "O3": "2 Cu at 1.99 Å (169° apart), 2 Cm at 2.48 Å and 2 Ba at 2.92 Å"}, "shortest_distances_of_other_pairs_Å": {"Cu–Cm": 3.27, "Cu–Cu": 3.37, "Ba–Cu": 3.41, "Ba–Cm": 3.64, "Ba–Nb": 3.65, "Ba–Ba": 3.96, "Cm–Cm": 3.96, "Nb–Nb": 3.96}, "lowest_mixture_of_other_formulas": [{"formula": "Ba2CmNbO6", "space_group": "C2/m", "share_of_atoms": 0.714, "formation_energy_eV_per_atom": -3.362, "structure_is_by_analogy": true}, {"formula": "CuO", "space_group": "C2/c", "share_of_atoms": 0.286, "formation_energy_eV_per_atom": -0.813, "structure_is_from": "the Materials Project"}], "energy_above_that_mixture_meV_per_atom": 0}, "structure": {"cell": {"a": 3.963, "c": 11.954}, "sites": [["Ba", "2g", 0, 0, 0.3042], ["Cu", "2h", 0.5, 0.5, 0.141], ["Cm", "1a", 0, 0, 0], ["Nb", "1d", 0.5, 0.5, 0.5], ["O", "2e", 0, 0.5, 0.5], ["O", "2h", 0.5, 0.5, 0.3359], ["O", "4i", 0, 0.5, 0.1253]], "relaxed_in": "r²SCAN+U (U = 3 eV on Cu)", "before_relaxation": {"source": "a guess, made by putting other elements into another crystal's structure, with its cell estimated from like compounds, by learned potentials and a fit to DFT's volumes", "space_group": "P4/mmm", "cell": {"a": 3.949, "c": 12.072}, "sites": [["Ba", "2g", 0, 0, 0.3041], ["Cu", "2h", 0.5, 0.5, 0.1391], ["Cm", "1a", 0, 0, 0], ["Nb", "1d", 0.5, 0.5, 0.5], ["O", "2e", 0, 0.5, 0.5], ["O", "2h", 0.5, 0.5, 0.3361], ["O", "4i", 0, 0.5, 0.1246]]}}, "notes_on_the_results": {"notes": ["Through its 12 O, Ba shares faces with 5 Ba, 4 Cu, 1 Cm and 4 Nb, and corners with 8 Ba and 4 Cm. Through its 5 O, Cu shares faces with 4 Ba, edges with 4 Cm, and corners with 4 Cu (Cu–O–Cu 169°) and 1 Nb. Through its 8 O, Cm shares faces with 2 Ba, edges with 8 Cu and 4 Cm, and corners with 8 Ba. Through its 6 O, Nb shares faces with 8 Ba, and corners with 2 Cu and 4 Nb (Nb–O–Nb 180°).", "The formation energy is relative to bcc Ba, Cu's fitted energy, antiferromagnetic distorted double hcp Cm, bcc Nb and O₂'s fitted energy.", "The relaxed crystal is itself among the listed phases, one built by analogy with a form of Ba₂NdCu₂NbO₈.", "Occupations of the d shells' natural orbitals, out of 1 for each spin, with U = 3 eV on Cu: Cu, majority 1.00 × 3, 0.98 × 2 and minority 1.00 × 3, 0.98, 0.42.", "The electrons with a U may settle in several states, and this is the lowest that a search found in this cell."]}, "run_times": {"relaxation_and_ground_state": ["r²SCAN+U single point, 8 runs (spin-polarised): from 35 s (14 atoms, 50 k-points) to 1.7 min (14 atoms, 144 k-points, light settings) on 4 vCPUs (Intel Xeon), summing to 9.2 min.", "r²SCAN+U single point, 10 runs (spin-polarised): from 25 s (14 atoms, 486 k-points) to 97 s (28 atoms, 100 k-points) on 16 vCPUs, summing to 7.5 min.", "r²SCAN+U search for the lowest filling of the orbitals, 2 runs (spin-polarised, light settings): 29 s (28 atoms, 8 k-points) and 3.0 min (14 atoms, 16 k-points) on 4 vCPUs (Intel Xeon).", "r²SCAN+U relaxation, 2 runs (spin-polarised, 7 steps): 1.7 min (14 atoms, 196 k-points) and 4.9 min (28 atoms, 75 k-points) on 16 vCPUs (Intel Xeon).", "r²SCAN+U single point with band energies, 3 runs (28 atoms, spin-polarised): from 84 s (75 k-points, bands at 8 k-points) to 3.2 min (100 k-points, bands at 59 k-points) on 16 vCPUs (Intel Xeon), summing to 6.6 min.", "r²SCAN+U+SOC single point with band energies (28 atoms, 75 k-points, bands at 8 k-points): 5.9 min on 16 vCPUs (Intel Xeon).", "Together these used 8.0 vCPU-hours."]}}